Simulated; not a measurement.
{"material": "amorphous Ca₂Ga₂O₅ on 4H-SiC", "family": "amorphous insulators on GaN and silicon carbide", "design": {"channel": "4H-SiC", "host": "Ca", "guest": "Ga", "share": 0.5, "nitrogen": 0}, "what": "one cell of amorphous Ca₂Ga₂O₅", "formula": "Ca26Ga26O65", "method": "Quenched from the melt with the learned potential PET-MAD, which also gave the vibrations, and relaxed with its cell in r²SCAN (our DFT code). The gap with vibrations is from one snapshot, so its difference from the gap at rest is noisy. A gap is at Γ. It passes over one filled level for every 20 anions, and up to as many empty ones that are spread over fewer than ten atoms. The optical permittivity is from r²SCAN in VASP.", "check_against_measurements": {"summary": "Barriers for holes were compared with 18 photoemission values from three groups, mostly of simple oxides on GaN. A change of insulator within one group's values was 0.63 eV off, against 1.03 eV for predicting no change, but among the metal oxides alone it was hardly better than predicting no change. Barriers for electrons failed the same check (1.6 eV off, no better than no change), and oxynitrides, the interface's own dipole and the other properties are unchecked.", "properties": {"barrier for holes": {"bar": "missed, with an error in a change of 0.63 eV, where 0.5 was allowed and predicting no change gives 1.03", "least_change_taken_as_resolved": "0.65 eV"}}, "failed": {"barrier for electrons": "an error in a change of 1.63 eV, against a bar of 0.50 and 1.60 for predicting no change"}}, "known_limit": "Against 12 measured cases on GaN and SiC, ten of this method's conduction edges were within about 0.8 eV, as often high as low. MgO's was about 3 eV too low, and that of an oxide of Al and Ti 1.5 eV too high. So a change in the barrier for electrons between insulators was no better than predicting none.", "caveats": ["By our own rule, a cell is partly crystallised if its cations' strongest Bragg peak is over half a perfect crystal's. Glassy ones have 0.15 to 0.4 of it, and some lie between.", "The hybrid's gaps of these glasses can miss those of real films by about 2 eV either way. Silica's is 9.9 eV against a measured 8.9 (Afanas'ev and Stesmans, 2000), and MgO's barriers on GaN are 2.3 eV for holes and 0.1 for electrons, against a measured 1.2 and 2.8 (Supardan and colleagues, 2019)."], "quench_ps": 13.8, "partly_crystallised": false, "density_g_cm3": 3.799, "optical_permittivity_zz": 3.136, "gap_ev": {"r2scan": 3.154, "hse06": 4.188, "dielectric_dependent_pbe0": 5.547, "dielectric_dependent_pbe0_with_vibrations": 5.24}, "cations": {"Ca": {"anions_around": 5.654, "median_bond_angstrom": 2.386}, "Ga": {"anions_around": 4.115, "median_bond_angstrom": 1.858}}, "largest_force_left_ev_angstrom": 0.023, "structure_from_learned_potential": {"lattice_angstrom": [[11.944, 0.0, 0.0], [0.0, 11.944, 0.0], [0.0, 0.0, 11.944]], "sites_fractional": [["O", 0.232, 0.2229, 0.4079], ["Ca", 0.126, 0.3547, 0.9027], ["O", 0.3555, 0.375, 0.6931], ["O", 0.369, 0.7488, 0.9583], ["Ca", 0.8812, 0.4296, 0.3812], ["O", 0.881, 0.6337, 0.01], ["Ca", 0.3265, 0.9025, 0.2799], ["Ga", 0.2675, 0.7729, 0.0738], ["O", 0.1817, 0.1477, 0.1366], ["Ca", 0.3884, 0.7562, 0.5456], ["Ga", 0.5897, 0.3247, 0.4337], ["O", 0.6928, 0.6928, 0.2741], ["O", 0.35, 0.1299, 0.6518], ["Ga", 0.6379, 0.1174, 0.6509], ["O", 0.6118, 0.44, 0.5339], ["O", 0.0277, 0.5302, 0.5633], ["O", 0.2723, 0.362, 0.0427], ["O", 0.247, 0.2201, 0.8361], ["Ga", 0.6804, 0.8324, 0.2111], ["Ca", 0.2379, 0.275, 0.5895], ["O", 0.1054, 0.7802, 0.9316], ["O", 0.8746, 0.1743, 0.1341], ["O", 0.0418, 0.4465, 0.0455], ["O", 0.7467, 0.7608, 0.8446], ["O", 0.0803, 0.1551, 0.6366], ["Ca", 0.7248, 0.2823, 0.1593], ["Ga", 0.2539, 0.5168, 0.0374], ["Ga", 0.9413, 0.5416, 0.6904], ["Ca", 0.9873, 0.7833, 0.1043], ["Ca", 0.1708, 0.6474, 0.2769], ["O", 0.2447, 0.4477, 0.4841], ["Ga", 0.5582, 0.0069, 0.2413], ["O", 0.7886, 0.5596, 0.6659], ["Ca", 0.0243, 0.2774, 0.1524], ["Ga", 0.7294, 0.4237, 0.6284], ["O", 0.0099, 0.9722, 0.0395], ["O", 0.4329, 0.0719, 0.2908], ["Ca", 0.837, 0.0436, 0.2638], ["O", 0.9673, 0.6284, 0.2262], ["Ga", 0.0387, 0.8938, 0.3588], ["O", 0.2468, 0.9284, 0.0887], ["O", 0.5797, 0.7309, 0.5622], ["O", 0.419, 0.5281, 0.0514], ["Ga", 0.559, 0.1444, 0.0296], ["O", 0.9324, 0.9359, 0.8118], ["Ga", 0.1175, 0.0052, 0.1509], ["O", 0.0061, 0.1939, 0.8729], ["Ca", 0.4971, 0.6627, 0.1989], ["O", 0.1717, 0.9986, 0.8284], ["Ca", 0.4411, 0.0777, 0.4845], ["Ca", 0.2544, 0.7422, 0.8078], ["O", 0.0616, 0.9399, 0.5023], ["O", 0.9775, 0.6882, 0.739], ["O", 0.6183, 0.1892, 0.5111], ["O", 0.9945, 0.4408, 0.7903], ["Ga", 0.1211, 0.1379, 0.785], ["Ca", 0.451, 0.9853, 0.7659], ["O", 0.1588, 0.6953, 0.4607], ["O", 0.1205, 0.837, 0.2429], ["O", 0.2628, 0.4437, 0.2684], ["O", 0.8339, 0.8403, 0.6165], ["O", 0.5716, 0.9862, 0.6173], ["Ca", 0.868, 0.0927, 0.9717], ["Ga", 0.4256, 0.3701, 0.023], ["O", 0.8703, 0.1014, 0.4442], ["O", 0.4982, 0.2697, 0.1122], ["O", 0.6851, 0.2132, 0.9612], ["Ga", 0.1742, 0.3623, 0.3669], ["Ga", 0.8698, 0.801, 0.7611], ["O", 0.6802, 0.9458, 0.3251], ["Ca", 0.6831, 0.8764, 0.5112], ["Ca", 0.6355, 0.605, 0.443], ["Ca", 0.9229, 0.0096, 0.6187], ["O", 0.6447, 0.0866, 0.1444], ["O", 0.7863, 0.8316, 0.0992], ["O", 0.3423, 0.9223, 0.4637], ["Ga", 0.3739, 0.4667, 0.3803], ["O", 0.5455, 0.1856, 0.753], ["O", 0.4751, 0.5905, 0.8035], ["Ca", 0.2783, 0.0847, 0.9818], ["Ga", 0.3466, 0.5109, 0.7594], ["Ca", 0.3419, 0.2297, 0.238], ["Ga", 0.8471, 0.6838, 0.3083], ["O", 0.4579, 0.0737, 0.9439], ["O", 0.8404, 0.3393, 0.5564], ["O", 0.7869, 0.1361, 0.6635], ["Ga", 0.059, 0.92, 0.8995], ["O", 0.032, 0.3248, 0.3397], ["O", 0.2369, 0.5288, 0.8758], ["O", 0.3286, 0.7297, 0.2101], ["O", 0.4753, 0.338, 0.8817], ["O", 0.724, 0.3615, 0.7682], ["O", 0.8315, 0.6035, 0.4349], ["O", 0.5288, 0.8601, 0.1907], ["Ca", 0.0563, 0.1423, 0.4273], ["Ca", 0.2254, 0.9685, 0.6027], ["Ca", 0.0424, 0.6001, 0.9073], ["Ga", 0.4758, 0.6386, 0.9494], ["O", 0.2794, 0.6119, 0.6591], ["O", 0.0287, 0.0313, 0.2787], ["O", 0.4511, 0.332, 0.3758], ["O", 0.8397, 0.4249, 0.1887], ["O", 0.4578, 0.5893, 0.3746], ["O", 0.7232, 0.2977, 0.3575], ["O", 0.1737, 0.6391, 0.0791], ["Ca", 0.9004, 0.2794, 0.7369], ["Ca", 0.6375, 0.662, 0.7228], ["O", 0.6082, 0.6638, 0.0227], ["Ga", 0.7794, 0.211, 0.4892], ["Ca", 0.963, 0.7218, 0.5263], ["Ga", 0.175, 0.5743, 0.5508], ["Ga", 0.7492, 0.7181, 0.9929], ["Ga", 0.6195, 0.288, 0.8453], ["Ga", 0.3915, 0.2416, 0.7662], ["Ga", 0.925, 0.5221, 0.1145], ["O", 0.8976, 0.8252, 0.353], ["O", 0.3386, 0.8568, 0.6987]]}, "structure_after_r2scan": {"lattice_angstrom": [[11.439, 0.095, 0.113], [0.095, 12.236, -0.237], [0.113, -0.237, 12.17]], "sites_fractional": [["O", 0.2369, 0.2267, 0.4056], ["Ca", 0.1274, 0.3568, 0.8929], ["O", 0.3413, 0.3672, 0.7038], ["O", 0.3739, 0.7427, 0.9599], ["Ca", 0.8753, 0.4241, 0.3802], ["O", 0.8829, 0.6298, 0.0077], ["Ca", 0.3253, 0.9018, 0.2796], ["Ga", 0.2725, 0.7701, 0.0768], ["O", 0.1838, 0.1437, 0.1408], ["Ca", 0.3811, 0.752, 0.534], ["Ga", 0.5901, 0.3215, 0.428], ["O", 0.6877, 0.7036, 0.2881], ["O", 0.3518, 0.1282, 0.6475], ["Ga", 0.636, 0.1221, 0.6448], ["O", 0.6065, 0.4373, 0.5278], ["O", 0.0275, 0.5271, 0.5621], ["O", 0.2575, 0.3599, 0.0484], ["O", 0.2524, 0.2091, 0.8483], ["Ga", 0.6859, 0.8347, 0.2172], ["Ca", 0.2385, 0.2699, 0.5862], ["O", 0.1031, 0.7808, 0.9223], ["O", 0.8829, 0.1925, 0.1309], ["O", 0.0531, 0.4585, 0.0446], ["O", 0.7436, 0.7623, 0.8501], ["O", 0.0819, 0.1548, 0.6445], ["Ca", 0.7233, 0.296, 0.1532], ["Ga", 0.2275, 0.5122, 0.0445], ["Ga", 0.936, 0.5406, 0.6879], ["Ca", 0.9967, 0.7807, 0.1025], ["Ca", 0.1737, 0.6531, 0.2828], ["O", 0.2529, 0.441, 0.4888], ["Ga", 0.5603, 0.009, 0.2301], ["O", 0.7768, 0.5582, 0.6655], ["Ca", 0.0414, 0.2894, 0.1475], ["Ga", 0.7194, 0.4231, 0.6303], ["O", 0.0058, 0.9752, 0.0361], ["O", 0.431, 0.0716, 0.2908], ["Ca", 0.8246, 0.081, 0.2636], ["O", 0.9676, 0.6354, 0.2239], ["Ga", 0.025, 0.8967, 0.3596], ["O", 0.2422, 0.9228, 0.092], ["O", 0.5793, 0.7331, 0.562], ["O", 0.4101, 0.5225, 0.0565], ["Ga", 0.564, 0.144, 0.0244], ["O", 0.9299, 0.9384, 0.8096], ["Ga", 0.1108, 0.0096, 0.1481], ["O", 0.0039, 0.2017, 0.8726], ["Ca", 0.5043, 0.6599, 0.2016], ["O", 0.1735, 0.9981, 0.8302], ["Ca", 0.4497, 0.0677, 0.4796], ["Ca", 0.2661, 0.7438, 0.8069], ["O", 0.0677, 0.9525, 0.4942], ["O", 0.9736, 0.6857, 0.7347], ["O", 0.6122, 0.1966, 0.5125], ["O", 0.9932, 0.4441, 0.7844], ["Ga", 0.1235, 0.1345, 0.7892], ["Ca", 0.4573, 0.9852, 0.7582], ["O", 0.1743, 0.6866, 0.472], ["O", 0.117, 0.8299, 0.2541], ["O", 0.249, 0.4521, 0.2753], ["O", 0.8352, 0.8399, 0.6206], ["O", 0.5812, 0.9896, 0.6073], ["Ca", 0.8701, 0.1047, 0.9729], ["Ga", 0.4161, 0.3685, 0.0257], ["O", 0.8734, 0.1011, 0.4454], ["O", 0.4943, 0.2667, 0.1055], ["O", 0.6909, 0.2164, 0.9579], ["Ga", 0.1722, 0.3636, 0.3735], ["Ga", 0.8676, 0.8045, 0.7623], ["O", 0.6845, 0.9562, 0.3194], ["Ca", 0.6922, 0.8675, 0.5], ["Ca", 0.6324, 0.6019, 0.4485], ["Ca", 0.9233, 0.0094, 0.6174], ["O", 0.6504, 0.0906, 0.1387], ["O", 0.7908, 0.8216, 0.1029], ["O", 0.3481, 0.9181, 0.4609], ["Ga", 0.3728, 0.4715, 0.3756], ["O", 0.5466, 0.1821, 0.7582], ["O", 0.4772, 0.5811, 0.8092], ["Ca", 0.2818, 0.0745, 0.9838], ["Ga", 0.3442, 0.5042, 0.7668], ["Ca", 0.3458, 0.2249, 0.2382], ["Ga", 0.8474, 0.6822, 0.3159], ["O", 0.4682, 0.0631, 0.9412], ["O", 0.8401, 0.3425, 0.5553], ["O", 0.79, 0.1453, 0.656], ["Ga", 0.0573, 0.9189, 0.898], ["O", 0.0298, 0.3182, 0.3373], ["O", 0.233, 0.5228, 0.884], ["O", 0.3332, 0.732, 0.2097], ["O", 0.4705, 0.3383, 0.8847], ["O", 0.7201, 0.3615, 0.7646], ["O", 0.8334, 0.598, 0.4336], ["O", 0.5298, 0.8637, 0.1879], ["Ca", 0.0623, 0.1367, 0.4177], ["Ca", 0.2281, 0.9681, 0.6022], ["Ca", 0.0423, 0.6047, 0.8964], ["Ga", 0.4734, 0.6229, 0.9564], ["O", 0.2799, 0.6037, 0.6703], ["O", 0.0161, 0.0243, 0.2737], ["O", 0.4594, 0.3436, 0.3526], ["O", 0.8383, 0.4363, 0.1887], ["O", 0.451, 0.5958, 0.3759], ["O", 0.7298, 0.2841, 0.3526], ["O", 0.1671, 0.6496, 0.082], ["Ca", 0.9057, 0.2811, 0.7307], ["Ca", 0.6281, 0.6732, 0.7236], ["O", 0.6102, 0.6513, 0.0278], ["Ga", 0.7832, 0.2122, 0.4956], ["Ca", 0.9656, 0.7137, 0.5306], ["Ga", 0.1815, 0.5675, 0.5571], ["Ga", 0.7485, 0.7163, 0.9935], ["Ga", 0.6205, 0.2885, 0.8472], ["Ga", 0.389, 0.2381, 0.7678], ["Ga", 0.925, 0.5306, 0.1144], ["O", 0.8905, 0.8163, 0.3807], ["O", 0.3434, 0.8551, 0.6946]]}, "run_times": ["r²SCAN and HSE06 on the channel's crystal in our DFT code (8 atoms): 8 s on 16 vCPUs (Intel Xeon).", "melt, quench and vibrations of the glass with PET-MAD, 6 runs (117 atoms): 2,626 to 3,286 s each on 4 vCPUs (AMD EPYC).", "r²SCAN relaxation of the glass in our DFT code, 6 runs (117 atoms): 103 to 549 s each on 16 vCPUs (AMD EPYC, Intel Xeon).", "levels of the glass in our DFT code, once with HSE06 and twice with dielectric-dependent PBE0, 6 runs (117 atoms): 407 to 944 s each on 16 vCPUs (AMD EPYC, Intel Xeon).", "melt and quench of the insulator on the channel with PET-MAD, 10 runs (288 atoms): 777 to 1,536 s each on 16 vCPUs (AMD EPYC, Intel Xeon).", "r²SCAN relaxation of the stack in our DFT code, 10 runs (384 atoms): 217 to 738 s each on 16 vCPUs (AMD EPYC, Intel Xeon)."]}